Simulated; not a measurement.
{"series": "Ir(cod)(Cp)* + O* → Ir(cyclo[CCH2CH2CHCHCH2CH2CH])(Cp)* + OH* (cod is 1,5-cyclooctadiene, C8H12) (Cp is cyclopentadienyl, C5H5) on Ir(111)", "what_changes": "the layer that covers the face", "about": "These values are gathered from the members' own records, and the series may have further members that aren't given here. A pair of members is compared in the methods that have both. The methods disagree on it if two put it in opposite orders, each by more than any stated margin, and it's otherwise too close to tell if one is within that margin. Signs are counted likewise. A percentage is null where the mean size is within the margin. Agreement between methods doesn't show that they're right.", "quantities": [{"quantity": "the top above the reactants, in eV", "methods_and_checks": ["Plane-wave PAW DFT. rev-vdW-DF2 made the structures and vibrations, from starts that learned potentials proposed, and r²SCAN+rVV10, optB88-vdW and RPBE are single points on those structures. optB88-vdW is close kin to rev-vdW-DF2, so their agreement shows little. RPBE has no dispersion, so it binds large fragments too weakly, to the slab and to each other. A star marks what is adsorbed. Energies are electronic, with no zero-point energy unless they say so. PET-MAD ran with D3 dispersion. A covered cell keeps its whole layer, and no barrier to getting through that is counted. Against 15 barriers of small molecules on Ru, Rh, Ir and NiAl, derived from measurements (three are those of functionals that match molecular beams, one of them RPBE), the mean absolute error was 0.41 eV (46% of the mean size) in rev-vdW-DF2, 0.50 (55%) in r²SCAN+rVV10, 0.35 (39%) in optB88-vdW and 0.16 (18%) in RPBE. On average rev-vdW-DF2 put the 7 from the gas 0.56 eV (77%) too low, the 5 splittings on the surface 0.29 eV (31%) too low and the 3 recombinations 0.28 eV (22%) too high. In rev-vdW-DF2, 29 differences between them of over 0.2 eV (0.87 on average) were 58% off, and 86% had the right sign. So rev-vdW-DF2 missed our pass mark (0.2 eV and 25%, with differences under 50% off and 85% right in sign). RPBE met it. Trends between faces are barely tested. No measured case had a halogen, a precursor or a large ligand, or was on Mo or a silicide. That check is of clean faces. Among spectators only two values were checked, water's binding among O on Ru and CO's barrier to burning among O on Rh (with 0.44 of a layer, against the measured 0.5), and the mean absolute error was 0.18 eV (20% of the mean size) in rev-vdW-DF2, 0.33 (37%) in r²SCAN+rVV10, 0.18 (21%) in optB88-vdW and 0.27 (30%) in RPBE. These are too few for a pass."], "members": [{"member": "none", "optB88-vdW": 0.75, "RPBE": 1.04}, {"member": "O*, 12 in the cell, or 7.4 a nm²", "note": "Its own record lists doubts.", "rev-vdW-DF2": 1.51, "r²SCAN+rVV10": 1.7, "optB88-vdW": 1.47, "RPBE": 1.16}]}]}